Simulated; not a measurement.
{"series": "Core levels of the products of the adsorption of Si2Cl6 on the bare (110) faces of zinc-blende semiconductors", "what_changes": "the compound", "about": "These values are gathered from the members' own records, and the series may have further members that aren't given here. A pair of members is compared in the methods that have both. The methods disagree on it if two put it in opposite orders, each by more than any stated margin, and it's otherwise too close to tell if one is within that margin. Signs are counted likewise. A percentage is null where the mean size is within the margin. Agreement between methods doesn't show that they're right.", "quantities": [{"quantity": "Si 2p3/2 binding energy from the clean face's vacuum level, in eV", "methods_and_checks": ["Plane-wave PAW DFT in VASP 6.6.1, as the difference of total energies with and without a core hole, corrected on a surface for the hole's periodic images. Each functional takes the same structure, which r²SCAN+rVV10 in our DFT code relaxed, mostly from a learned potential's proposal. Each element's binding energies are tied to one measured line, so the functionals' agreement on their size shows little, and it's their changes between members that test them. The runs have a frozen core, and on our test molecules r²SCAN's 2p shifts of Al, Si, P and S were on average 6 to 7% larger than all-electron PySCF's, by up to 0.6 eV, and some metals' were off by as large a share or more. A small shift whose initial- and final-state parts nearly cancel can be off by a larger one. A member with unlike atoms of an element gives the sort that its note names. Unless the quantity names an element, that atom can be of another element from one member to the next, as the one that binds comes first. Outside metals each face has its own zero, its vacuum level, so a change of binding energy between faces includes that of their potentials, and spectra wouldn't show it as it stands. Members can differ in their site and coverage, and their own records have the known errors."], "members": [{"member": "bare GaAs(110)", "note": "2p3/2 of Si in Cl5Si2, bonded to 2 Cl and Si, and to As of the surface; its sort is unchecked against measurements", "r²SCAN": 107.01, "HSE06": 107.11, "PBEsol": 106.85}, {"member": "bare InP(110)", "note": "2p3/2 of Si in Cl5Si2, bonded to 2 Cl and Si, and to P of the surface; its sort is unchecked against measurements", "r²SCAN": 107.07, "HSE06": 107.17, "PBEsol": 106.91}, {"member": "bare In₀.₅Ga₀.₅As(110)", "note": "2p3/2 of Si in Cl5Si2, bonded to 2 Cl and Si, and to As of the surface; its sort is unchecked against measurements", "r²SCAN": 106.89, "HSE06": 106.99, "PBEsol": 106.72}], "agreement": {"margin": 0.1, "all methods": {"on_each_member's_sign": {"agree": 3, "disagree": 0}, "on_each_pair's_order": {"agree": 2, "disagree": 0, "too_close_to_tell": 1}}, "HSE06 against r²SCAN": {"on_each_member's_sign": {"agree": 3, "disagree": 0}, "on_each_pair's_order": {"agree": 2, "disagree": 0, "too_close_to_tell": 1}, "mean_difference": 0.1, "mean_absolute_difference_as_percent_of_the_mean_size": 0.1, "mean_absolute_difference_in_changes_between_members_as_percent_of_their_mean_size": 0.0}, "PBEsol against r²SCAN": {"on_each_member's_sign": {"agree": 3, "disagree": 0}, "on_each_pair's_order": {"agree": 2, "disagree": 0, "too_close_to_tell": 1}, "mean_difference": -0.163, "mean_absolute_difference_as_percent_of_the_mean_size": 0.2, "mean_absolute_difference_in_changes_between_members_as_percent_of_their_mean_size": 5.6}}}, {"quantity": "shift from free Si2Cl6's Si bonded to 3 Cl and Si, in eV", "methods_and_checks": ["Plane-wave PAW DFT in VASP 6.6.1, as the difference of total energies with and without a core hole, corrected on a surface for the hole's periodic images. Each functional takes the same structure, which r²SCAN+rVV10 in our DFT code relaxed, mostly from a learned potential's proposal. Each element's binding energies are tied to one measured line, so the functionals' agreement on their size shows little, and it's their changes between members that test them. The runs have a frozen core, and on our test molecules r²SCAN's 2p shifts of Al, Si, P and S were on average 6 to 7% larger than all-electron PySCF's, by up to 0.6 eV, and some metals' were off by as large a share or more. A small shift whose initial- and final-state parts nearly cancel can be off by a larger one. A member with unlike atoms of an element gives the sort that its note names. Unless the quantity names an element, that atom can be of another element from one member to the next, as the one that binds comes first. Outside metals each face has its own zero, its vacuum level, so a change of binding energy between faces includes that of their potentials, and spectra wouldn't show it as it stands. Members can differ in their site and coverage, and their own records have the known errors."], "members": [{"member": "bare GaAs(110)", "note": "2p3/2 of Si in Cl5Si2, bonded to 2 Cl and Si, and to As of the surface; counted from free Si2Cl6's Si bonded to 3 Cl and Si; its sort is unchecked against measurements", "r²SCAN": -2.17, "HSE06": -2.19, "PBEsol": -2.2}, {"member": "bare InP(110)", "note": "2p3/2 of Si in Cl5Si2, bonded to 2 Cl and Si, and to P of the surface; counted from free Si2Cl6's Si bonded to 3 Cl and Si; its sort is unchecked against measurements", "r²SCAN": -2.11, "HSE06": -2.13, "PBEsol": -2.14}, {"member": "bare In₀.₅Ga₀.₅As(110)", "note": "2p3/2 of Si in Cl5Si2, bonded to 2 Cl and Si, and to As of the surface; counted from free Si2Cl6's Si bonded to 3 Cl and Si; its sort is unchecked against measurements", "r²SCAN": -2.3, "HSE06": -2.31, "PBEsol": -2.33}], "agreement": {"margin": 0.1, "all methods": {"on_each_member's_sign": {"agree": 3, "disagree": 0}, "on_each_pair's_order": {"agree": 2, "disagree": 0, "too_close_to_tell": 1}}, "HSE06 against r²SCAN": {"on_each_member's_sign": {"agree": 3, "disagree": 0}, "on_each_pair's_order": {"agree": 2, "disagree": 0, "too_close_to_tell": 1}, "mean_difference": -0.0167, "mean_absolute_difference_as_percent_of_the_mean_size": 0.8, "mean_absolute_difference_in_changes_between_members_as_percent_of_their_mean_size": 5.3}, "PBEsol against r²SCAN": {"on_each_member's_sign": {"agree": 3, "disagree": 0}, "on_each_pair's_order": {"agree": 2, "disagree": 0, "too_close_to_tell": 1}, "mean_difference": -0.03, "mean_absolute_difference_as_percent_of_the_mean_size": 1.4, "mean_absolute_difference_in_changes_between_members_as_percent_of_their_mean_size": 0.0}}}, {"quantity": "Cl 2p3/2 binding energy from the clean face's vacuum level, in eV", "methods_and_checks": ["Plane-wave PAW DFT in VASP 6.6.1, as the difference of total energies with and without a core hole, corrected on a surface for the hole's periodic images. Each functional takes the same structure, which r²SCAN+rVV10 in our DFT code relaxed, mostly from a learned potential's proposal. Each element's binding energies are tied to one measured line, so the functionals' agreement on their size shows little, and it's their changes between members that test them. The runs have a frozen core, and on our test molecules r²SCAN's 2p shifts of Al, Si, P and S were on average 6 to 7% larger than all-electron PySCF's, by up to 0.6 eV, and some metals' were off by as large a share or more. A small shift whose initial- and final-state parts nearly cancel can be off by a larger one. A member with unlike atoms of an element gives the sort that its note names. Unless the quantity names an element, that atom can be of another element from one member to the next, as the one that binds comes first. Outside metals each face has its own zero, its vacuum level, so a change of binding energy between faces includes that of their potentials, and spectra wouldn't show it as it stands. Members can differ in their site and coverage, and their own records have the known errors."], "members": [{"member": "bare GaAs(110)", "note": "2p3/2 of Cl, bonded to Ga of the surface; its sort is unchecked against measurements", "r²SCAN": 202.92, "HSE06": 202.86, "PBEsol": 202.93}, {"member": "bare InP(110)", "note": "2p3/2 of Cl, bonded to In of the surface; its sort is unchecked against measurements", "r²SCAN": 202.63, "HSE06": 202.56, "PBEsol": 202.64}, {"member": "bare In₀.₅Ga₀.₅As(110)", "note": "2p3/2 of Cl, bonded to Ga of the surface; its sort is unchecked against measurements", "r²SCAN": 202.82, "HSE06": 202.77, "PBEsol": 202.82}], "agreement": {"margin": 0.1, "all methods": {"on_each_member's_sign": {"agree": 3, "disagree": 0}, "on_each_pair's_order": {"agree": 2, "disagree": 0, "too_close_to_tell": 1}}, "HSE06 against r²SCAN": {"on_each_member's_sign": {"agree": 3, "disagree": 0}, "on_each_pair's_order": {"agree": 2, "disagree": 0, "too_close_to_tell": 1}, "mean_difference": -0.06, "mean_absolute_difference_as_percent_of_the_mean_size": 0.0, "mean_absolute_difference_in_changes_between_members_as_percent_of_their_mean_size": 6.9}, "PBEsol against r²SCAN": {"on_each_member's_sign": {"agree": 3, "disagree": 0}, "on_each_pair's_order": {"agree": 2, "disagree": 0, "too_close_to_tell": 1}, "mean_difference": 0.00667, "mean_absolute_difference_as_percent_of_the_mean_size": 0.0, "mean_absolute_difference_in_changes_between_members_as_percent_of_their_mean_size": 3.4}}}, {"quantity": "shift from free Si2Cl6's Cl bonded to Si, in eV", "methods_and_checks": ["Plane-wave PAW DFT in VASP 6.6.1, as the difference of total energies with and without a core hole, corrected on a surface for the hole's periodic images. Each functional takes the same structure, which r²SCAN+rVV10 in our DFT code relaxed, mostly from a learned potential's proposal. Each element's binding energies are tied to one measured line, so the functionals' agreement on their size shows little, and it's their changes between members that test them. The runs have a frozen core, and on our test molecules r²SCAN's 2p shifts of Al, Si, P and S were on average 6 to 7% larger than all-electron PySCF's, by up to 0.6 eV, and some metals' were off by as large a share or more. A small shift whose initial- and final-state parts nearly cancel can be off by a larger one. A member with unlike atoms of an element gives the sort that its note names. Unless the quantity names an element, that atom can be of another element from one member to the next, as the one that binds comes first. Outside metals each face has its own zero, its vacuum level, so a change of binding energy between faces includes that of their potentials, and spectra wouldn't show it as it stands. Members can differ in their site and coverage, and their own records have the known errors."], "members": [{"member": "bare GaAs(110)", "note": "2p3/2 of Cl, bonded to Ga of the surface; counted from free Si2Cl6's Cl bonded to Si; its sort is unchecked against measurements", "r²SCAN": -3.53, "HSE06": -3.6, "PBEsol": -3.49}, {"member": "bare InP(110)", "note": "2p3/2 of Cl, bonded to In of the surface; counted from free Si2Cl6's Cl bonded to Si; its sort is unchecked against measurements", "r²SCAN": -3.83, "HSE06": -3.91, "PBEsol": -3.78}, {"member": "bare In₀.₅Ga₀.₅As(110)", "note": "2p3/2 of Cl, bonded to Ga of the surface; counted from free Si2Cl6's Cl bonded to Si; its sort is unchecked against measurements", "r²SCAN": -3.64, "HSE06": -3.7, "PBEsol": -3.6}], "agreement": {"margin": 0.1, "all methods": {"on_each_member's_sign": {"agree": 3, "disagree": 0}, "on_each_pair's_order": {"agree": 2, "disagree": 0, "too_close_to_tell": 1}}, "HSE06 against r²SCAN": {"on_each_member's_sign": {"agree": 3, "disagree": 0}, "on_each_pair's_order": {"agree": 2, "disagree": 0, "too_close_to_tell": 1}, "mean_difference": -0.07, "mean_absolute_difference_as_percent_of_the_mean_size": 1.9, "mean_absolute_difference_in_changes_between_members_as_percent_of_their_mean_size": 6.7}, "PBEsol against r²SCAN": {"on_each_member's_sign": {"agree": 3, "disagree": 0}, "on_each_pair's_order": {"agree": 3, "disagree": 0}, "mean_difference": 0.0433, "mean_absolute_difference_as_percent_of_the_mean_size": 1.2, "mean_absolute_difference_in_changes_between_members_as_percent_of_their_mean_size": 3.3}}}, {"quantity": "shift from the substrate's own line, of a surface atom that the species has changed, in eV", "methods_and_checks": ["Plane-wave PAW DFT in VASP 6.6.1, as the difference of total energies with and without a core hole, corrected on a surface for the hole's periodic images. Each functional takes the same structure, which r²SCAN+rVV10 in our DFT code relaxed, mostly from a learned potential's proposal. Each element's binding energies are tied to one measured line, so the functionals' agreement on their size shows little, and it's their changes between members that test them. The runs have a frozen core, and on our test molecules r²SCAN's 2p shifts of Al, Si, P and S were on average 6 to 7% larger than all-electron PySCF's, by up to 0.6 eV, and some metals' were off by as large a share or more. A small shift whose initial- and final-state parts nearly cancel can be off by a larger one. A member with unlike atoms of an element gives the sort that its note names. Unless the quantity names an element, that atom can be of another element from one member to the next, as the one that binds comes first. Outside metals each face has its own zero, its vacuum level, so a change of binding energy between faces includes that of their potentials, and spectra wouldn't show it as it stands. Members can differ in their site and coverage, and their own records have the known errors."], "members": [{"member": "bare GaAs(110)", "note": "2p3/2 of surface Ga bonded to 3 As, and to Cl of the species; its sort is unchecked against measurements", "r²SCAN": 0.16, "HSE06": 0.17, "PBEsol": 0.14}, {"member": "bare InP(110)", "note": "3d5/2 of surface In bonded to 3 P, and to Cl of the species; its sort is unchecked against measurements", "r²SCAN": 0.08, "HSE06": 0.08, "PBEsol": 0.06}, {"member": "bare In₀.₅Ga₀.₅As(110)", "note": "2p3/2 of surface Ga bonded to 3 As, and to Cl of the species; its sort is unchecked against measurements", "r²SCAN": 0.11, "HSE06": 0.13, "PBEsol": 0.1}], "agreement": {"margin": 0.1, "all methods": {"on_each_member's_sign": {"agree": 1, "disagree": 0, "too_close_to_tell": 2}, "on_each_pair's_order": {"agree": 0, "disagree": 0, "too_close_to_tell": 3}}, "HSE06 against r²SCAN": {"on_each_member's_sign": {"agree": 2, "disagree": 0, "too_close_to_tell": 1}, "on_each_pair's_order": {"agree": 0, "disagree": 0, "too_close_to_tell": 3}, "mean_difference": 0.01, "mean_absolute_difference_as_percent_of_the_mean_size": 8.6, "mean_absolute_difference_in_changes_between_members_as_percent_of_their_mean_size": null}, "PBEsol against r²SCAN": {"on_each_member's_sign": {"agree": 1, "disagree": 0, "too_close_to_tell": 2}, "on_each_pair's_order": {"agree": 0, "disagree": 0, "too_close_to_tell": 3}, "mean_difference": -0.0167, "mean_absolute_difference_as_percent_of_the_mean_size": 14.3, "mean_absolute_difference_in_changes_between_members_as_percent_of_their_mean_size": null}}}]}